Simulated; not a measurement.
{"formula": "BaCrSe2", "space_group": "P4/nmm", "property": "relaxed structure and formation energy", "method": {"name": "r²SCAN+rVV10", "program": "dft"}, "notes": ["A learned potential took the relaxation's first steps, and DFT finished it. No distortion of lower symmetry was looked for, except any that an order of spins or orbitals brings, so the crystal may be unstable against one.", "The hull is built from a list of measured and predicted phases of these elements, in the same method. Most of those were relaxed by a learned potential and then loosely by DFT, which in a few left the potential's cell as it was.", "In our tests the cohesive energies of 22 transition metals missed by 0.4 eV per atom on average, and a compound carries its elements' errors in proportion.", "A label such as Se1 counts that element's sites, in the structure's order.", "The formation energy is relative to bcc Ba, antiferromagnetic bcc Cr and trigonal Se.", "Our list of phases has no other structure of this formula, so none was compared.", "r²SCAN+rVV10 can give a metal moments that are too large, or that the real one lacks, and can choose the wrong order.", "r²SCAN puts the magnetic metals Cr, Fe and Co too low in energy beside many of their compounds, so this crystal's energy above the hull may be too high."], "caution": "Some of these results are doubtful; see the notes after them.", "values": {"formation_energy_eV_per_atom": -1.524, "energy_above_hull_meV_per_atom": 35, "cohesive_energy_eV_per_atom": 4.37, "band_gap_eV": 0.0, "states_at_fermi_level_per_eV_per_atom": 0.06, "unenhanced_sommerfeld_coefficient_mJ_per_K2_per_mol_of_atoms": 0.14, "density_g_per_cm3": 5.3, "volume_Å3_per_atom": 27.18, "magnetic_order": "antiferromagnetic", "kind_of_order_is_decided_in_this_method": true, "net_moment_μB_per_formula_unit": 0.0, "dimensions_of_bonding": 3, "is_polar": false, "nearest_neighbours_Å": {"Cr–Se": 2.51, "Ba–Se": 3.2}, "neighbours": {"Ba": "9 Se (1 at 3.20, 4 at 3.42 and 4 at 3.76 Å) and 1 Cr at 3.72 Å", "Cr": "5 Se (1 at 2.51 and 4 at 2.54 Å) [CrSe₅ square pyramid]", "Se1": "4 Cr at 2.54 Å and 4 Ba at 3.76 Å", "Se2": "1 Cr at 2.51 Å and 5 Ba (1 at 3.20 and 4 at 3.42 Å)"}, "shortest_distances_of_other_pairs_Å": {"Cr–Cr": 3.78}, "lowest_mixture_of_other_formulas": [{"formula": "BaSe", "space_group": "Fm-3m", "share_of_atoms": 0.5, "formation_energy_eV_per_atom": -2.395, "structure_is_from": "the Materials Project"}, {"formula": "Cr3Se4", "space_group": "C2/m", "share_of_atoms": 0.438, "formation_energy_eV_per_atom": -0.826, "structure_is_from": "the Materials Project"}, {"formula": "Cr", "share_of_atoms": 0.062}], "energy_above_that_mixture_meV_per_atom": 35}, "structure": {"origin_choice": 2, "cell": {"a": 4.8, "c": 9.439}, "sites": [["Ba", "2c", 0.25, 0.25, 0.3066], ["Cr", "2c", 0.25, 0.25, 0.912], ["Se", "2a", 0.75, 0.25, 0], ["Se", "2c", 0.25, 0.25, 0.6458]], "relaxed_in": "r²SCAN+rVV10", "before_relaxation": {"source": "a calculated one from the Open Quantum Materials Database", "space_group": "P4/nmm", "origin_choice": 2, "cell": {"a": 4.819, "c": 9.501}, "sites": [["Ba", "2c", 0.25, 0.25, 0.3058], ["Cr", "2c", 0.25, 0.25, 0.9099], ["Se", "2a", 0.75, 0.25, 0], ["Se", "2c", 0.25, 0.25, 0.6464]]}}, "notes_on_the_results": {"notes": ["The states at the Fermi level are averaged over about 0.1 eV. Its bands overlap so little that this average may be what gives it most of them, so they and the Sommerfeld coefficient are only rough.", "Through its 9 Se, Ba shares faces with 4 Ba and 5 Cr, edges with 8 Ba, and corners with 4 Ba and 5 Cr. Through its 5 Se, Cr shares faces with 5 Ba, edges with 4 Cr, and corners with 5 Ba and 4 Cr (Cr–Se–Cr 142°).", "Any gap is under 0.05 eV, as the valence and conduction bands touch or nearly do.", "Its bands, in r²SCAN+rVV10, touch or overlap only slightly, and that functional can close a real gap."], "on_the_method": {"known_error": "On compounds with a large volume per atom in our tests, it missed measured formation enthalpies by 0.06 eV per atom and volumes by 1.7% on average. Its competing phases and elements may have used any of our builds. Put on one zero, their energies agreed within 0.13 meV per atom in nine of ten, but about one magnetic run in fifty ended in another state."}}, "run_times": {"relaxation_and_ground_state": ["The learned potential PET-OMat, first guess at the structure, which DFT may not use (8 atoms): 8 s on 4 vCPUs (AMD EPYC).", "r²SCAN+rVV10 single point, 9 runs (spin-polarised): from 11 s (8 atoms, 64 k-points, light settings) to 26 s (8 atoms, 256 k-points) on 4 vCPUs (AMD EPYC), summing to 2.3 min.", "r²SCAN+rVV10 single point, 3 runs (spin-polarised): from 8 s (16 atoms, 32 k-points, light settings) to 15 s (32 atoms, 16 k-points, light settings) on 16 vCPUs (AMD EPYC), summing to 32 s.", "r²SCAN+rVV10 relaxation (8 atoms, 192 k-points, spin-polarised, 5 steps): 7 s on 16 vCPUs (AMD EPYC).", "r²SCAN+rVV10 single point with band energies, 2 runs (16 atoms, 98 k-points, spin-polarised): 16 s (bands at 16 k-points) and 22 s (bands at 41 k-points) on 16 vCPUs (AMD EPYC).", "Together these used 30 vCPU-minutes."]}}